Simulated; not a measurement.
{"formula": "Pb3CdSe4", "space_group": "R-3m", "property": "Bader charges", "method": {"name": "r²SCAN+rVV10, with Bader's analysis of the density", "program": "our DFT code", "known_error": "In our tests on over 100 crystals, our DFT code's and VASP's mean charges of an element differed by 0.01 e in the median, and by about 0.3 e at most, in perchlorates, where our DFT code's match a calculation with all the electrons."}, "notes": ["A Bader charge is not an oxidation state: in a salt it's usually smaller, and in an alloy it also counts how the atoms share the space.", "Our own script averages the atoms' charges, and gives any maximum of the density on a bond between two like atoms of a non-metal or metalloid to those atoms.", "The values leave out spin–orbit coupling.", "The remaining notes are on the crystal's structure and ground state.", "The ground state's two gaps alone don't show whether spin–orbit coupling has inverted the bands.", "Without spin–orbit coupling, the gap in r²SCAN+rVV10 of a compound of Pb, Bi or Po can be far wider than the real one, as it is in PbTe and Bi₂Te₃.", "With spin–orbit coupling a gap in r²SCAN+rVV10 is usually too narrow, unless the bands are inverted, so it needn't be nearer the real one than the gap without."], "structure": {"cell": {"a": 4.254, "c": 41.699}, "sites": [["Pb", "3a", 0, 0, 0], ["Pb", "6c", 0, 0, 0.2466], ["Cd", "3b", 0, 0, 0.5], ["Se", "6c", 0, 0, 0.1307], ["Se", "6c", 0, 0, 0.3768]], "relaxed_in": "r²SCAN+rVV10", "starting_structure": "a calculated one from the Materials Project"}, "values": {"mean_charges_e": {"Pb": 0.95, "Cd": 0.88, "Se": -0.93}, "mean_basin_volumes_Å3": {"Pb": 25.2, "Cd": 18.8, "Se": 30.9}}, "ground_state": {"method": "r²SCAN+rVV10", "program": "our DFT code", "energy_above_hull_meV_per_atom": 24, "magnetic_order": "none"}, "run_times": {"this_property": ["Our DFT code, r²SCAN+rVV10 single point with Bader charges (8 atoms, 196 k-points): 41 s on 4 vCPUs (Intel Xeon)."]}}